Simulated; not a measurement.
{"formula": "Mg8Rh2Cu", "space_group": "C2/m", "property": "relaxed structure and formation energy", "method": {"name": "r²SCAN", "program": "dft", "known_error": "On alloys and other crystals with few anions or none in our tests, it missed measured formation enthalpies by 0.05 eV per atom and volumes by 1.5% on average. Its competing phases and elements may have used any of our builds. Put on one zero, their energies agreed within 0.13 meV per atom in nine of ten, but about one magnetic run in fifty ended in another state."}, "notes": ["A learned potential took the relaxation's first steps, and DFT finished it. No distortion of lower symmetry was looked for, except any that an order of spins or orbitals brings, so the crystal may be unstable against one.", "The hull is built from a list of measured and predicted phases of these elements, in the same method. Most of those were relaxed by a learned potential and then loosely by DFT, which in a few left the potential's cell as it was.", "In our tests the cohesive energies of 22 transition metals missed by 0.4 eV per atom on average, and a compound carries its elements' errors in proportion.", "The states at the Fermi level are averaged over about 0.1 eV.", "A label such as Mg1 counts that element's sites, in the structure's order.", "The formation energy is relative to hcp Mg, fcc Rh and fcc Cu.", "Our list of phases has no other structure of this formula, so none was compared."], "values": {"formation_energy_eV_per_atom": -0.234, "energy_above_hull_meV_per_atom": 52, "cohesive_energy_eV_per_atom": 2.82, "band_gap_eV": 0.0, "states_at_fermi_level_per_eV_per_atom": 0.34, "unenhanced_sommerfeld_coefficient_mJ_per_K2_per_mol_of_atoms": 0.8, "density_g_per_cm3": 3.94, "volume_Å3_per_atom": 17.75, "magnetic_order": "none", "dimensions_of_bonding": 3, "is_polar": false, "nearest_neighbours_Å": {"Mg–Rh": 2.66, "Mg–Cu": 2.73}, "neighbours": {"Mg1": "3 Rh (2 at 2.66 and 1 at 2.84 Å), 1 Cu at 2.82 Å and 8 Mg (6 at 2.90 to 3.03 and 2 at 3.43 Å)", "Mg2": "3 Rh (1 at 2.69 and 2 at 3.01 Å), 1 Cu at 2.73 Å and 8 Mg at 2.85 to 3.07 Å [distorted cuboctahedron]", "Mg3": "3 Rh (1 at 2.69 and 2 at 2.80 Å), 8 Mg at 2.85 to 3.07 Å and 2 Cu at 3.13 Å", "Mg4": "1 Rh at 2.71 Å, 9 Mg at 2.90 to 3.43 Å and 2 Cu at 3.01 Å [1 more Rh at 3.42 Å]", "Rh": "10 Mg at 2.66 to 3.01 Å", "Cu": "12 Mg at 2.73 to 3.13 Å [cuboctahedron]"}, "shortest_distances_of_other_pairs_Å": {"Rh–Rh": 3.55, "Rh–Cu": 3.88}, "lowest_mixture_of_other_formulas": [{"formula": "Mg4RhCu", "space_group": "I422", "share_of_atoms": 0.545, "formation_energy_eV_per_atom": -0.281, "structure_is_by_analogy": true}, {"formula": "Mg44Rh7", "space_group": "F-43m", "share_of_atoms": 0.309, "formation_energy_eV_per_atom": -0.228, "structure_is_from": "the Materials Project"}, {"formula": "Mg2Rh", "space_group": "I4/mmm", "share_of_atoms": 0.145, "formation_energy_eV_per_atom": -0.429, "structure_is_from": "the Materials Project"}], "energy_above_that_mixture_meV_per_atom": 52}, "structure": {"cell": {"a": 14.217, "b": 4.447, "c": 6.724, "beta": 113.25}, "sites": [["Mg", "4i", 0.117, 0, 0.4493], ["Mg", "4i", 0.1741, 0, 0.9204], ["Mg", "4i", 0.3375, 0, 0.7753], ["Mg", "4i", 0.4642, 0, 0.2642], ["Rh", "4i", 0.2923, 0, 0.3469], ["Cu", "2a", 0, 0, 0]], "relaxed_in": "r²SCAN", "before_relaxation": {"source": "a calculated one from the Alexandria database", "space_group": "C2/m", "cell": {"a": 14.487, "b": 4.461, "c": 6.736, "beta": 112.89}, "sites": [["Mg", "4i", 0.1175, 0, 0.4462], ["Mg", "4i", 0.1725, 0, 0.9187], ["Mg", "4i", 0.3335, 0, 0.7713], ["Mg", "4i", 0.4675, 0, 0.2621], ["Rh", "4i", 0.2964, 0, 0.3431], ["Cu", "2a", 0, 0, 0]]}}, "notes_on_the_results": {"notes": ["No lower state came from starting with parallel or opposed spins."]}, "run_times": {"relaxation_and_ground_state": ["The learned potential PET-MAD, first guess at the structure, which DFT may not use (11 atoms): 13 s on 4 vCPUs (Intel Xeon).", "r²SCAN single point, 5 runs (11 atoms): from 13 s (160 k-points, light settings) to 16 s (200 k-points, light settings) on 4 vCPUs (AMD EPYC), summing to 73 s.", "r²SCAN single point, 8 runs: from 9 s (11 atoms, 160 k-points, spin-polarised, light settings) to 25 s (22 atoms, 96 k-points, spin-polarised, light settings) on 16 vCPUs (AMD EPYC), summing to 2.1 min.", "r²SCAN relaxation, 2 runs (11 atoms): 17 s (225 k-points, 8 steps) and 21 s (480 k-points, 6 steps) on 16 vCPUs (AMD EPYC).", "r²SCAN single point with band energies (11 atoms, 243 k-points, bands at 338 k-points): 8 s on 16 vCPUs (AMD EPYC).", "Together these used 52 vCPU-minutes."]}}